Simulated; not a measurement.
{"formula": "Ag", "space_group": "Fm-3m", "property": "sound speeds, the Debye temperature, and rough estimates of the thermal conductivity", "method": {"name": "Christoffel's equation for sound, starting from the crystal as relaxed in vdW-DF-cx", "program": "VASP 6.6.1", "run_in": "vdW-DF-cx", "by_quantity": ["Debye temperature, longitudinal speed of sound, transverse speed of sound: vdW-DF-cx, from the elastic constants"], "in_general": "The elastic constants, from strained cells in the ground state's own method, give the speeds and the Debye temperature. Cahill's model gives the conductivity of a glass, and Slack's formula a rough one for the crystal, with no scattering calculated and the anharmonicity guessed from Poisson's ratio. In our test on 51 measured crystals, with r²SCAN's elastic constants, Slack's was typically off by a factor of 2.6, either way. The ground state's own program gives the stresses. Our own scripts fit the elastic constants to them, and apply the published formulas."}, "values": {"longitudinal_sound_speed_of_a_polycrystal_in_km/s": 3.9, "shear_sound_speed_of_a_polycrystal_in_km/s": 1.8, "Debye_mean_of_the_sound_speeds_in_km/s": 2.0, "highest_sound_speed_in_any_direction_in_km/s": 4.18, "lowest_sound_speed_in_any_direction_in_km/s": 1.3, "acoustic_impedance_of_a_polycrystal_in_MRayl": 41.6, "Debye_temperature_from_the_elastic_constants_in_K": 232, "least_lattice_thermal_conductivity_at_300_K_by_Cahill's_model_in_W/(m_K)": 0.6, "lattice_thermal_conductivity_at_300_K_by_Slack's_formula_in_W/(m_K)": null}, "structure": {"cell": {"a": 4.065}, "sites": [["Ag", "4a", 0, 0, 0]], "relaxed_in": "vdW-DF-cx", "starting_structure": "a measured one from the Crystallography Open Database"}, "notes_on_the_results": {"notes": ["Sound, from the elastic constants by VASP's vdW-DF-cx: in a polycrystal 3.90 km/s lengthwise and 1.80 in shear, from a bulk modulus of 116 GPa, a shear modulus of 34.5 GPa and a density of 10.67 g/cm³. Its acoustic impedance is 41.6 MRayl.", "The three waves' speeds in km/s are 3.63, 2.23 and 2.23 along a. Over all directions they range from 1.30 to 4.18.", "Debye temperature: 232 K, from a mean speed of 2.00 km/s, which is over the single crystal's directions and weights the slowest waves most.", "Cahill's model gives 0.60 W/(m K) at 300 K for the conductivity that its lattice would have as a glass, which is roughly the least that it could have.", "In vdW-DF-cx it is a metal, whose electrons carry and scatter heat, so Slack's estimate is left out."]}, "run_times": {"this_calculation": ["The learned potential PET-OMat, finite-difference Hessian to precondition DFT's relaxation, 2 runs (1 atom): 1 s each on 4 vCPUs (AMD EPYC).", "VASP, vdW-DF-cx relaxation in a fixed cell for the elastic constants, 2 runs (1 atom, 28×28×28 k-mesh, 1 step): 90 to 91 s each on 16 vCPUs (Intel Xeon).", "Together these used 48 vCPU-minutes."]}}